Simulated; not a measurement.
{"formula": "Ca2Pb", "space_group": "Pnma", "property": "point defect", "of": {"defect": "N on Pb's site"}, "method": {"name": "DD-RSH-CAM supercell at one k-point, with the atoms held where r²SCAN left them after a search in PBEsol, and corrected for its size", "program": "VASP 6.6.1, with our DFT code for the band gap and the permittivities, and pydefect 0.10.1 for the correction", "known_error": "Seventeen donors' levels were 0.19 eV from measured ones on average, but the six deeper than 0.1 eV were 0.4 off and the worst 1.7."}, "notes": ["Charges from +1 to −3 were calculated, in a supercell of 48 atoms whose images lie 12.5 Å apart. There, at one mean-value k-point, away from Γ, VASP relaxed 21 defect structures with PBEsol, and then, with r²SCAN, the best at each charge that the defect held. A relaxation stops, often at its first step in the second functional, once it is predicted to gain under 4 meV more in the first or 8 meV in the second, and that gain is counted. One that runs out of steps may have up to 50 meV left. The size correction (after Kumagai and Oba) uses a static permittivity of 23 to 28 by axis, from our DFT code's perturbation theory with r²SCAN. That functional gives this crystal a direct gap of only 0.31 eV, so the permittivity is a rough one, from a coarse k-mesh that avoids the points of high symmetry.", "The remaining notes are on the crystal's structure and ground state.", "The ground state's two gaps alone don't show whether spin–orbit coupling has inverted the bands.", "Without spin–orbit coupling, the gap in r²SCAN of a compound of Pb, Bi or Po can be far wider than the real one, as it is in PbTe and Bi₂Te₃.", "With spin–orbit coupling a gap in r²SCAN is usually too narrow, unless the bands are inverted, so it needn't be nearer the real one than the gap without."], "caution": "Some of these results are doubtful; see the notes after them.", "structure": {"cell": {"a": 7.991, "b": 5.111, "c": 9.581}, "sites": [["Ca", "4c", 0.021, 0.25, 0.184], ["Ca", "4c", 0.1575, 0.25, 0.5717], ["Pb", "4c", 0.2507, 0.25, 0.8928]], "relaxed_in": "r²SCAN", "starting_structure": "a calculated one from the Materials Project"}, "values": {"host_band_gap_eV": 0.27}, "ground_state": {"method": "r²SCAN", "program": "our DFT code", "energy_above_hull_meV_per_atom": 0, "magnetic_order": "none"}, "notes_on_the_results": {"notes": ["Those differ slightly, which adds to the error of any difference between the runs, and can by itself fail a check.", "VASP then ran DD-RSH-CAM on three of the defect's structures and on the perfect cell, with the atoms held. Those are the states that were stable in r²SCAN or might become so, and the hybrid hasn't tested any other charge. The valence-band top is the perfect cell's highest level, moved by r²SCAN's step from its k-point to the true top, and the gap of 0.3 eV is DD-RSH-CAM's by our DFT code. These values leave out spin–orbit coupling, which narrows the ground state's gap by 0.12 eV. DD-RSH-CAM's share of exact exchange falls from 100% at short range to 6% at long range, which is the inverse of the crystal's electronic permittivity, and is half way between at 0.4 Å.", "As the Fermi level rises through the gap, the defect's charge seems to go from +1 to −1. (+1/−1) isn't settled: at a charge of 0, not every starting structure settled in the search for a distortion that traps its electron. Whatever that state's energy, the charges +1 and −1 cross 0.20 eV above the valence-band top and 0.07 eV below the conduction-band bottom, so the donor level is at least that deep. The charge of −1 may not be stable at all, since the state at a charge of 0 may lie lower.", "Counting from the valence-band top, the study from r²SCAN's energies, in HSE06's gap of 0.4 eV, has (+1/−1) unsettled at 0.23 eV. Not all of that study's levels are settled.", "At a charge of +1, it has 5 Ca at 2.34 to 2.39 Å, where Pb had 9 Ca at 3.16 to 3.72 Å (of which 5 Ca are now 4.97 to 5.16 Å away), and lies 2.0 Å off the site. At a charge of −1, it has 5 Ca at 2.27 to 2.35 Å, where Pb had 9 Ca at 3.16 to 3.72 Å (of which 5 Ca are now 4.97 to 5.16 Å away), and lies 2.2 Å off the site.", "Not every starting structure settled in the search for a distortion that traps an electron at a charge of +1, so a lower state at a charge of 0 may have been missed.", "At a charge of +1 and −1 it has moved so far that it is really an interstitial beside a vacancy. Only the nearest neighbours are listed, so longer bonds may be left out."]}, "run_times": {"this_property": ["Our DFT code, r²SCAN DFPT permittivity and Born charges with their ground state (12 atoms, 108 k-points, further k-points of its own for the field's response): 94 s on 16 vCPUs (AMD EPYC).", "Our DFT code, RPA@r²SCAN dielectric matrix at one q-point with its ground state (12 atoms, 2 k-points, 1,633 empty bands, 150 eV screening cutoff): 59 s on 16 vCPUs (AMD EPYC).", "Our DFT code, DD-RSH-CAM single point (12 atoms, 54 k-points): 3.7 min on 16 vCPUs (AMD EPYC).", "Our DFT code, DD-RSH-CAM's screened stand-in single point with band energies (12 atoms, 54 k-points, bands at 3 k-points): 4.8 min on 16 vCPUs (AMD EPYC).", "Our DFT code, r²SCAN single point (12 atoms, 24 k-points): 11 s on 4 vCPUs (AMD EPYC).", "Our DFT code, HSE06 single point with band energies (12 atoms, 54 k-points, bands at 3 k-points): 3.8 min on 16 vCPUs (AMD EPYC).", "Our DFT code, r²SCAN single point with band energies (12 atoms, 54 k-points, bands at 4 k-points): 16 s on 4 vCPUs (AMD EPYC).", "Our DFT code, r²SCAN DFPT permittivity and Born charges with their ground state (12 atoms, 45 k-points): 4.2 min on 16 vCPUs (AMD EPYC).", "Our DFT code, r²SCAN DFPT Γ-point phonons with their ground state (12 atoms, 45 k-points): 14 min on 16 vCPUs (AMD EPYC).", "pydefect, finite-size charge corrections, 24 runs: 2 to 3 s each on 4 vCPUs, summing to 49 s.", "Its runs, timed or not, include those on the perfect crystal, and the semilocal search for the defect's structures."]}}